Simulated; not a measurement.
{"title": "On SnF₄(001), Si(CH₃)₄ hands one CH₃ to one Sn atom, and leaves with one of the surface's halogen atoms", "sort": "barrier of a ligand exchange", "process": "A model of a step in thermal atomic layer etching. Materials and reagents are varied systematically, so this pair needn't be a known or workable etch.", "equation": "F* + Si(CH₃)₄ → CH₃* + SiF(CH₃)₃", "notation": "A star marks what is bound to the surface. Each gas is the one written molecule, though some would condense or form dimers, as those of Al and Ga do strongly.", "surface": "SnF₄(001). The reacting atom is one of the top Sn atoms, chosen for its low coordination. It starts with 6 F as neighbours, of which 2 F are terminal. Only paths that hand the ligand to that atom were searched.", "series": [{"series": "On fluorides and fluorinated surfaces, Si(CH₃)₄ hands one CH₃ to a metal atom, and leaves with one of the surface's halogen atoms", "what_changes": "the surface", "here": "SnF₄(001)"}, {"series": "On SnF₄(001), a reagent hands one CH₃ to one Sn atom, and leaves with one of the surface's halogen atoms", "what_changes": "the reagent", "here": "Si(CH₃)₄"}, {"series": "On SnF₄(001), Si(CH₃)₃L hands one L to one Sn atom, and leaves with one of the surface's halogen atoms", "what_changes": "the ligand L", "here": "CH₃"}, {"series": "On SnF₄(001), SiL₄ hands one L to one Sn atom, and leaves with one of the surface's halogen atoms", "what_changes": "the ligand L", "here": "CH₃"}], "method": {"slab": "The slab was cut from the crystal, at r²SCAN+rVV10's lattice, as a stoichiometric and nonpolar one whose ending the learned potential PET-MAD chose. Both its sides were relaxed in r²SCAN+rVV10 before its lowest atoms were held. For this record DFT relaxed all but the 40 held atoms of the slab's 150 (Sn₃₀F₁₂₀), in a periodic cell of 12.84 by 12.84 Å at 90° (1.65 nm²) that is 30 Å high.", "dft": "Plane-wave PAW DFT, with a cutoff of 570 eV (around which the plane waves fade out), the Γ point alone, Gaussian smearing of 0.02 eV and a dipole correction. Each gas is one molecule in a box, at the same cutoff. Structures were converged on r²SCAN+rVV10's own forces, to 0.03 eV/Å unless a doubt says otherwise, by our optimiser, in which a learned potential only chooses the next point. Each energy is then a single point with a search for lower electronic states, magnetic ones included. The values in HSE06-D3(BJ), rev-vdW-DF2, RPBE and ωB97M-V are such single points on r²SCAN+rVV10's structures, and not those methods' own minima or saddles. RPBE has no dispersion term, so can put a state that dispersion binds, as it does a large adsorbed molecule, far too high.", "search": "Paths were searched with the potential PET-MAD (PET-MAD-S 1.6, learned from r²SCAN without spin), with D3(BJ) added. From 60 choices of reacting atoms it relaxed 336 poses with the bonds half made, tried to climb from 59 of them to saddles, and drove the bonds from 30 other starts, and found 21 paths, repeats included. The choices were of these sorts: Si goes to a terminal F of the same Sn atom; Si goes to a terminal F that isn't bonded to that Sn atom; Si goes to a bridging F of the same Sn atom. 3 of the lowest paths were then tried in the DFT run that was kept. A path, or another reaction altogether, may exist. Where a path's products lie above its saddle, it was ranked mostly by their energy in the potential.", "warnings": "The optimiser's points go through the program's interface for dynamics, which can warn of a trajectory's energy whenever the search jumps to an unrelated structure. A real change of electronic state at a given structure shows against its single point, and is then listed as a doubt."}, "known_errors": ["This sort missed our check against the temperatures at which chlorosilanes begin to exchange Cl for F on fluoride powders, which tests only an order. Over 14 cases, the path's highest point over the free reagent in r²SCAN+rVV10 put 16 of 22 like pairs (73%) in the measured order, where the mark was 75% and chance gives 50%. No other reagent or sort of surface was tested. Si(CH₃)₄, which doesn't react, lay above SiCl₄ on 5 of the 5 fluorides that have both values, where the mark was 5 of 6. No single step's measured barrier was found.", "A search with twice the effort and another seed led DFT to a highest saddle or a product over 0.1 eV lower in 8 of 28 repeated cases (by up to 1.19 eV), and to another sort of outcome in 3. On bare oxides alone, it found a lower one in 4 of 7. A finer k-mesh changed 14 cases' energies by 0.003 eV on average (0.4% of their mean size), and by at most 0.01.", "Molecules and crystals passed our check of the changes between like cases, against measured or tabulated enthalpies, which include the vibrations that these energies lack. r²SCAN+rVV10's mean errors, with their shares of the enthalpies' mean size, were 0.17 eV (5%) for 19 sublimations of halides, 0.10 eV (9%) for 13 gaseous dimers and adducts, 0.31 eV (33%) for 9 gas reactions that each exchange two to four F for Cl (half of it from InF₃ alone) and 0.33 eV (35%) for 4 reactions that form gaseous acetylacetonates. In the first two groups its values mostly lie above the enthalpies. On r²SCAN+rVV10's structures the four shares were 4, 8, 50 and 52% in HSE06-D3(BJ); 11, 10, 39 and 46% in rev-vdW-DF2; 43, 42, 41 and 53% in RPBE; 4, 5, 35 and 24% in ωB97M-V.", "Energies are electronic ones, extrapolated to no smearing, with no zero-point, thermal or entropy terms and no spin–orbit coupling. They hold for this slab and coverage, and the slab's size wasn't varied for this case.", "No deeper bound state was searched for in this case."], "reacting_bonds": {"where_the_product's_search_began": "Si goes to a terminal F of the same Sn atom", "bonds_to_form": ["C164–Sn13", "Si151–F79"], "bonds_to_break": ["Si151–C164"], "bonds_free_to_break_or_stay": ["F79–Sn13"]}, "outcome": "No path for this step was found, so the barrier is unknown. The search ended thus: “The path has a hump, at which no saddle was found.” The product is the lowest that a separate search with the potential found, relaxed by DFT.", "values": [{"quantity": "barrier", "definition": "No path was found.", "eV": null}, {"quantity": "adsorption energy", "definition": "The energy of the adsorbed complex less that of the reactants apart. It's negative where the gas binds, before it reacts. Only places near the reacting sites were searched.", "eV": {"r²SCAN+rVV10": -0.32, "HSE06-D3(BJ)": -0.3, "rev-vdW-DF2": -0.24, "RPBE": 0.27}, "agreement": "The slab's 3 methods with dispersion agree on the sign, and span 0.08 eV, or 25% of r²SCAN+rVV10's value. RPBE, without dispersion, has the opposite sign to r²SCAN+rVV10."}, {"quantity": "reaction energy", "definition": "The energy of the products apart less that of the reactants apart. It's negative where the step releases energy.", "eV": {"r²SCAN+rVV10": -1.53, "HSE06-D3(BJ)": -1.59, "rev-vdW-DF2": -1.56, "RPBE": -1.37, "ωB97M-V": -1.61}, "agreement": "The slab's 4 methods with dispersion agree on the sign, and span 0.08 eV, or 5% of r²SCAN+rVV10's value. RPBE, without dispersion, has the same sign as r²SCAN+rVV10."}], "notes": ["DFT also converged a saddle of a proposed path, at -1.02 eV from the reactants apart, which isn't on the path that is given."], "states": {"about": "All of these are r²SCAN+rVV10's, unless a key names another method. An atom's number is its place in the cell, and a bonded neighbour is any atom within about 1.3 times the sum of the covalent radii, which at a saddle can be a mere contact. Energies count from the surface before the step, with any arriving gas far away. Stiff vibrations are the harmonic ones above 1300 cm⁻¹, of the atoms around the reacting bonds alone. A slab's gap and edges are those of the whole thin slab at its k-points, surface states and underside included, so they aren't the material's own. Where a molecule has no bound empty level, its LUMO is a state of its box. The dipole is the whole cell's, and is positive where its positive end is on top.", "in_order": [{"state": "the surface before the step", "is": "a minimum", "lengths_Å": {"F79–Sn13": 1.87}, "bonded_neighbours_Å": {"Sn13": "F79 1.87, F80 1.89, F78 2.03, F83 2.03, F117 2.03, F92 2.03", "F79": "Sn13 1.87"}, "bader_charges_e": {"Sn13": 2.87, "F79": -0.66}, "gap_eV": {"r²SCAN+rVV10": 4.47, "HSE06-D3(BJ)": 5.94}, "band_edges_from_the_vacuum_eV": {"r²SCAN+rVV10": {"highest_filled": -11.32, "lowest_empty": -6.85}, "HSE06-D3(BJ)": {"highest_filled": -12.55, "lowest_empty": -6.61}}, "dipole_e_Å": 0.0}, {"state": "the arriving gas", "is": "a molecule of SiC₄H₁₂", "lengths_Å": {"Si151–C164": 1.87}, "stiff_vibrations_per_cm": [1454, 1455, 3019, 3096, 3097], "bonded_neighbours_Å": {"Si151": "C160 1.87, C164 1.87, C152 1.87, C156 1.87", "C164": "H165 1.09, H167 1.09, H166 1.09, Si151 1.87"}, "bader_charges_e": {"Si151": 2.94, "C164": -0.72}, "homo_lumo_gap_eV": {"r²SCAN+rVV10": 7.08, "HSE06-D3(BJ)": 7.36}}, {"state": "the adsorbed complex", "is": "a minimum off the path, the lowest that was found with the gas whole, which may lie at another site", "energy_eV": -0.32, "lengths_Å": {"Si151–C164": 1.87, "H162–F118": 2.5, "H159–F79": 2.54}, "stiff_vibrations_per_cm": [1455, 1456, 3020, 3097, 3099], "bonded_neighbours_Å": {"F79": "Sn13 1.87", "F118": "Sn22 1.87", "Si151": "C152 1.87, C160 1.87, C164 1.87, C156 1.88", "H159": "C156 1.09", "H162": "C160 1.09", "C164": "H165 1.09, H166 1.09, H167 1.09, Si151 1.87"}, "bader_charges_e": {"F79": -0.67, "F118": -0.68, "Si151": 2.94, "H159": 0.01, "H162": 0.0, "C164": -0.72, "sum over the atoms from the gas": 0.05}, "gap_eV": {"r²SCAN+rVV10": 0.67, "HSE06-D3(BJ)": 1.49}, "dipole_e_Å": 0.13}, {"state": "the surface after the step", "is": "a minimum", "lengths_Å": {"C164–Sn13": 2.1}, "stiff_vibrations_per_cm": [1440, 1447, 3052, 3171, 3173], "bonded_neighbours_Å": {"Sn13": "F80 1.89, F92 2.09, F83 2.09, F117 2.09, F78 2.09, C164 2.10", "C164": "H165 1.09, H166 1.09, H167 1.09, Sn13 2.10"}, "bader_charges_e": {"Sn13": 2.47, "C164": -0.37}, "gap_eV": {"r²SCAN+rVV10": 3.84, "HSE06-D3(BJ)": 4.76}, "band_edges_from_the_vacuum_eV": {"r²SCAN+rVV10": {"highest_filled": -10.12, "lowest_empty": -6.28}, "HSE06-D3(BJ)": {"highest_filled": -10.79, "lowest_empty": -6.03}}, "dipole_e_Å": 0.51}, {"state": "the leaving gas", "is": "a molecule of SiC₃H₉F", "lengths_Å": {"Si151–F79": 1.61}, "bonded_neighbours_Å": {"F79": "Si151 1.61", "Si151": "F79 1.61, C160 1.86, C152 1.86, C156 1.86"}, "bader_charges_e": {"F79": -0.88, "Si151": 3.06}, "homo_lumo_gap_eV": {"r²SCAN+rVV10": 7.31, "HSE06-D3(BJ)": 7.63}}]}, "structures": {"about": "Positions in Å of the reacting groups and the atoms that hold them, with the vacuum along +z. The minima and saddles are r²SCAN+rVV10's. The slab is periodic in its plane, so two bonded atoms may be printed a cell apart.", "the surface before the step": "Sn13 6.42 0.00 15.54; F78 7.06 1.93 15.56; F79 6.42 0.00 17.41; F80 6.42 0.00 13.65; F83 8.35 -0.64 15.56; F92 5.78 -1.93 15.56; F117 4.49 0.64 15.56", "the surface after the step": "Sn13 6.42 0.00 15.69; F78 7.08 1.98 15.55; F80 6.42 0.00 13.80; F83 8.40 -0.67 15.55; F92 5.76 -1.98 15.54; F117 4.44 0.65 15.54; C164 6.43 0.03 17.79; H165 5.74 0.81 18.11; H166 7.45 0.25 18.11; H167 6.10 -0.95 18.14"}, "run_times": ["search for a molecule's low forms with the learned potential OrbMol-v2, 2 runs (14 to 17 atoms): 22 to 34 s each on 8 vCPUs (AMD EPYC).", "search for the step's paths with the learned potential PET-MAD and D3(BJ), 2 runs (167 atoms): 12,896 to 18,001 s each on 16 vCPUs (AMD EPYC).", "r²SCAN+rVV10 relaxation, with the learned potential PET-MAD choosing the steps, 11 runs (150 to 167 atoms): 55 to 325 s each on 16 vCPUs (AMD EPYC, Intel Xeon).", "r²SCAN+rVV10 single point, with a search for lower electronic states, 11 runs (150 to 167 atoms): 83 to 195 s each on 16 vCPUs (AMD EPYC, Intel Xeon).", "r²SCAN+rVV10 relaxation of a molecule in the DFT code, with the learned potential PET-MAD choosing the steps, 3 runs (14 to 17 atoms): 24 to 31 s each on 8 vCPUs (AMD EPYC).", "r²SCAN+rVV10 single point of a molecule in the DFT code, with a search for lower electronic states, 5 runs (14 to 17 atoms): 28 to 65 s each on 8 vCPUs (AMD EPYC).", "r²SCAN+rVV10 search for saddles and their ends in the DFT code, with the learned potential PET-MAD choosing the steps, 2 runs (167 atoms): 14,394 to 19,150 s each on 16 vCPUs (AMD EPYC).", "search for the lowest product with the learned potential PET-MAD and D3(BJ) (167 atoms): 713 s on 16 vCPUs (AMD EPYC).", "rev-vdW-DF2 single point of a molecule in the DFT code, with a search for lower electronic states, 4 runs (14 to 17 atoms): 20 to 41 s each on 8 vCPUs (AMD EPYC).", "RPBE single point of a molecule in the DFT code, with a search for lower electronic states, 4 runs (14 to 17 atoms): 11 to 35 s each on 8 vCPUs (AMD EPYC, Intel Xeon).", "HSE06-D3(BJ) single point of a molecule in the DFT code, with a search for lower electronic states, 3 runs (14 to 17 atoms): 30 to 46 s each on 8 vCPUs (AMD EPYC).", "ωB97M-V single point of a molecule in the DFT code, with a search for lower electronic states, 2 runs (14 to 17 atoms): 81 to 121 s each on 8 vCPUs (AMD EPYC).", "rev-vdW-DF2 single point, with a search for lower electronic states, 5 runs (150 to 167 atoms): 56 to 395 s each on 16 vCPUs (AMD EPYC, Intel Xeon).", "RPBE single point, with a search for lower electronic states, 5 runs (150 to 167 atoms): 42 to 303 s each on 16 vCPUs (AMD EPYC, Intel Xeon).", "HSE06-D3(BJ) single point, with a search for lower electronic states, 3 runs (150 to 153 atoms): 19 to 25 s each on one H200.", "ωB97M-V single point, with a search for lower electronic states, 3 runs (150 to 153 atoms): 40 to 49 s each on one H200.", "r²SCAN+rVV10 force constants by finite differences in the DFT code, 4 runs (150 to 167 atoms): 563 to 3,590 s each on 16 vCPUs (AMD EPYC, Intel Xeon).", "r²SCAN+rVV10 force constants by finite differences in the DFT code, 2 runs (14 to 17 atoms): 207 to 382 s each on 8 vCPUs (AMD EPYC, Intel Xeon).", "HSE06-D3(BJ) single point, with a search for lower electronic states (167 atoms): 615 s on 16 vCPUs (AMD EPYC).", "HSE06-D3(BJ) single point, with a search for lower electronic states (167 atoms): 25 s on one H100.", "search for low forms with the learned potential PET-MAD and D3(BJ) (153 atoms): 5,844 s on 16 vCPUs (AMD EPYC).", "r²SCAN+rVV10 relaxation of a molecule in the DFT code, with the learned potential OrbMol-v2 choosing the steps, 2 runs (14 to 17 atoms): 19 to 21 s each on 16 vCPUs (AMD EPYC).", "HSE06-D3(BJ) single point of a molecule in the DFT code, with a search for lower electronic states (17 atoms): 10 s on one H200.", "ωB97M-V single point of a molecule in the DFT code, with a search for lower electronic states, 2 runs (14 to 17 atoms): 18 s each on one H200.", "a run of the DFT code that needed more memory (14 atoms): 55 s on 8 vCPUs (AMD EPYC)."]}